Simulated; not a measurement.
{"formula": "Y3GaSi", "space_group": "Cmmm", "property": "Bader charges", "method": {"name": "r²SCAN, with Bader's analysis of the density", "program": "our DFT code", "known_error": "In our tests on over 100 crystals, our DFT code's and VASP's mean charges of an element differed by 0.01 e in the median, and by about 0.3 e at most, in perchlorates, where our DFT code's match a calculation with all the electrons."}, "notes": ["Sites are numbered by element in the order of the structure's list, and are given only where an element's atoms differ by 0.05 e or more.", "A Bader charge is not an oxidation state: in a salt it's usually smaller, and in an alloy it also counts how the atoms share the space.", "Our own script averages the atoms' charges, and gives any maximum of the density on a bond between two like atoms of a non-metal or metalloid to those atoms.", "Electrons between the atoms, as in an electride, count as an atom's unless the density has a maximum there."], "values": {"mean_charges_e": {"Y": 1.26, "Ga": -1.89, "Si": -1.91}, "charges_of_unlike_sites_e": {"Y1": 0.96, "Y2": 1.43, "Y3": 1.4}, "mean_basin_volumes_Å3": {"Y": 20.2, "Ga": 31.7, "Si": 30.8}}, "structure": {"cell": {"a": 10.629, "b": 10.754, "c": 4.304}, "sites": [["Y", "4e", 0.25, 0.25, 0], ["Y", "4h", 0.1801, 0, 0.5], ["Y", "4j", 0, 0.3276, 0.5], ["Ga", "4i", 0, 0.1197, 0], ["Si", "4g", 0.3853, 0, 0]], "relaxed_in": "r²SCAN", "starting_structure": "a calculated one, made by putting other elements into a structure from the Materials Project or the Crystallography Open Database and relaxing it with the learned potential PET-OMat"}, "ground_state": {"method": "r²SCAN", "program": "our DFT code", "energy_above_hull_meV_per_atom": 31, "magnetic_order": "none"}, "run_times": {"this_property": ["Our DFT code, r²SCAN single point with Bader charges (10 atoms, 350 k-points): 30 s on 4 vCPUs (AMD EPYC)."]}}